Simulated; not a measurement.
{"step": "cyclo[C(CHCH3)CHCHCHCH]* → cyclo[C(CHCH2)CHCHCHCH]* + H*", "face": "CsCl-type RuSi(110)", "about": "Part of a network of reactions for the thermal atomic layer deposition of RuSi on itself. The slab was cut from the crystal at rev-vdW-DF2's lattice (a = 2.931 Å), and is 6.3 Å thick, with its lowest 50% of atoms held and Ru and Si outermost. In rev-vdW-DF2 it had the lowest surface energy of 8 endings of 5 low-index faces that aren't polar, each in its smallest cell, at chemical potentials midway between those of the film's equilibria with its two neighbouring solids. In rev-vdW-DF2's tests of this slab with Cl, CO and an adatom, a finer k-mesh than the energies' moved an energy of adsorption by up to 0.03 eV (1.5%), a wider cell (where the site was the same) by 0.02 eV (1.1%), and more held layers by 0.04 eV (2.2%), where the percentages are of those energies' mean size. The film is taken to be this form of the crystal, though it may grow in another, or be amorphous.", "method": "Plane-wave PAW DFT in our DFT code. rev-vdW-DF2 made the structures and vibrations, from starts that learned potentials proposed, and r²SCAN+rVV10, optB88-vdW and RPBE are single points on those structures. optB88-vdW is close kin to rev-vdW-DF2, so their agreement shows little, and RPBE has no dispersion, so it binds large fragments too weakly. A star marks what is adsorbed. Each fragment is alone in its cell on a clean face, where a film that grows is crowded and rough. Energies are electronic, with no zero-point energy unless they say so. The slab is Ru32Si32, with its lowest 32 atoms held, in a cell of 0.97 nm² by 22.5 Å, with a dipole correction. Its k-mesh is 2×2 shifted for structures and 3×3 for energies, which are extrapolated from a Gaussian smearing of 0.2 eV. Each energy had a search for lower electronic states. rev-vdW-DF2's also tested for a magnet, and the other methods have spin only where it found one. Wavenumbers are with the slab held still, so by the reduced mass the stretch of a bond to one of its atoms is too low, by up to about half where that atom is much the lighter. Reactants and products are each at their lowest found, and apart, from runs that aren't among those timed here. Free molecules and solids were relaxed in rev-vdW-DF2 too, in cells and meshes of their own, and each method has one cutoff for them and the slab. Atoms count as bonded within 1.22 times the sum of their covalent radii plus 0.1 Å, and hollows of different stacking aren't told apart.", "search": "The learned potential PET-MAD began 18 scans and 40 guesses with the bonds half made, and refined the lowest, which it also tried at 24 other places. Another learned potential climbed from 32 copies of the lowest tops. DFT tried 3 of the lowest paths, and a lower one may exist. Moves between sites and conformers are taken to be faster than the step. One calculator jumped between all these structures, which is the likely cause of any warning on its trajectory's energy.", "known_errors": ["Against 15 barriers of small molecules on Ru, Rh, Ir and NiAl, derived from measurements (three are those of functionals that match molecular beams, one of them RPBE), the mean absolute error was 0.41 eV (46% of the mean size) in rev-vdW-DF2, 0.50 (55%) in r²SCAN+rVV10, 0.35 (39%) in optB88-vdW and 0.16 (18%) in RPBE. On average rev-vdW-DF2 put the 7 from the gas 0.56 eV (77%) too low, the 5 splittings on the surface 0.29 eV (31%) too low and the 3 recombinations 0.28 eV (22%) too high. In rev-vdW-DF2, 29 differences between them of over 0.2 eV (0.87 on average) were 58% off, and 86% had the right sign. So rev-vdW-DF2 missed our pass mark (0.2 eV and 25%, with differences under 50% off and 85% right in sign). RPBE met it. Trends between faces are barely tested. No measured case had a halogen, a precursor or a large ligand, or was on Mo or a silicide.", "A random 162 steps were searched again on PET-MAD alone, about three times as hard and from another seed. In rev-vdW-DF2 its top was over 0.1 eV lower (about 14% of a typical barrier) in 24, and that much higher in 11. Only 10 of the lower ones were converged saddles that lead to the products, and those were at most 0.5 eV lower.", "As a test of the program alone, VASP made r²SCAN+rVV10 single points on the same structures for 1099 steps of smaller fragments without spin. Its barriers differed from our DFT code's by a mean 0.004 eV (0.6% of their mean size), and by at most 0.03."], "outcome": "The top is a saddle that was converged on DFT's forces, with a negative curvature along its mode. DFT relaxations from its two sides gave the structures before and after it. Those could stop at 0.05 eV/Å, so either may be a shelf and no true minimum.", "top_above_the_reactants_eV": {"rev-vdW-DF2": 0.83, "r²SCAN+rVV10": 0.86, "optB88-vdW": 0.91, "RPBE": 1.08, "range": "0.25 eV, 27% of their mean size (0.08 eV without RPBE)"}, "top_above_the_free_molecule_eV": {"rev-vdW-DF2": -0.89, "r²SCAN+rVV10": -0.99, "optB88-vdW": -0.69, "RPBE": 0.95, "range": "1.94 eV, 220% of their mean size (0.30 eV without RPBE)", "signs": "differ, but only by RPBE's"}, "reaction_energy_eV": {"rev-vdW-DF2": 0.15, "r²SCAN+rVV10": 0.16, "optB88-vdW": 0.2, "RPBE": 0.44, "range": "0.29 eV, 122% of their mean size (0.05 eV without RPBE)", "signs": "agree"}, "rates": {"about": "By transition-state theory, at kT/h over the highest in free energy of the top and the two sides, with no tunnelling, diffusion or count of equivalent paths. Where two fragments meet, a constant is per site, and is to be multiplied by both coverages. The adsorbate's atoms vibrate harmonically on a rigid slab, with imaginary modes and those under 50 cm⁻¹ raised to that, which understates the entropy of what is loosely bound.", "°C": [200, 300, 400], "forward": {"rev-vdW-DF2_zero_point_change_to_the_top_eV": -0.15, "rev-vdW-DF2_prefactor_over_the_top_at_300_°C_per_s": "2.6e+12", "log10_rate_constant_per_s": {"rev-vdW-DF2": [5.1, 6.4, 7.4], "r²SCAN+rVV10": [4.8, 6.2, 7.1], "optB88-vdW": [4.2, 5.7, 6.7], "RPBE": [2.4, 4.2, 5.5], "range": [2.7, 2.2, 1.9], "range_without_RPBE": [0.9, 0.7, 0.7]}}, "backward": {"rev-vdW-DF2_zero_point_change_to_the_top_eV": -0.01, "rev-vdW-DF2_prefactor_over_the_top_at_300_°C_per_s": "6.6e+12", "log10_rate_constant_per_s": {"rev-vdW-DF2": [5.7, 7.0, 7.9], "r²SCAN+rVV10": [5.5, 6.8, 7.7], "optB88-vdW": [5.3, 6.6, 7.6], "RPBE": [6.0, 7.2, 8.1], "range": [0.7, 0.6, 0.5], "range_without_RPBE": [0.4, 0.4, 0.3]}}, "from_the_gas": {"about": "Of an ideal gas that is trapped at every collision, and then either leaves or takes this step, on 15 sites a nm².", "collisions_per_site_and_s_at_10_Pa": [8400.0, 7600.0, 7100.0], "log10_chance_per_collision": {"rev-vdW-DF2": [0.0, 0.0, 0.0], "r²SCAN+rVV10": [0.0, 0.0, 0.0], "optB88-vdW": [0.0, -0.1, -0.3], "RPBE": [-15.3, -13.6, -12.3], "range": [15.3, 13.6, 12.3], "range_without_RPBE": [0.0, 0.1, 0.3]}}}, "in_rev-vdW-DF2": {"apart": {"cyclo[C(CHCH3)CHCHCHCH]*": "C to 1 Ru (×4)", "cyclo[C(CHCH2)CHCHCHCH]*": "C to 1 Ru (×4)", "H*": "H to 1 Ru"}, "along_the_path": {"before": {"eV_against_the_top_on_the_structures_mesh": -0.89, "parting_C1–H2_Å": 1.1, "bonded": "C to 1 Ru (×4)"}, "top": {"eV_against_the_top_on_the_structures_mesh": 0.0, "parting_C1–H2_Å": 1.68, "bonded": "C to 1 Ru (×5); H to 1 Ru"}, "after": {"eV_against_the_top_on_the_structures_mesh": -0.17, "parting_C1–H2_Å": 2.28, "bonded": "C to 1 Ru (×4); H to 1 Ru and 1 Si"}}, "at_the_top": {"bonds_to_the_slab_Å": {"C1–Ru(s)": [2.41], "H2–Ru(s)": [1.65], "C8–Ru(s)": [2.52], "C10–Ru(s)": [2.35], "C12–Ru(s)": [2.31], "C14–Ru(s)": [2.35]}, "own_bonds_Å": {"C1–C5": 1.45, "C5–C7": 1.38, "C7–C8": 1.46, "C8–C10": 1.41, "C10–C12": 1.49, "C7–C14": 1.47, "C12–C14": 1.42}, "bader_charge_e": -0.4, "bader_charges_e": {"C1": -0.11, "C5": -0.04, "C7": -0.04, "C8": -0.1, "C10": -0.12, "C12": -0.13, "C14": -0.12}, "work_function_eV": {"clean": 5.14, "with_it": 4.23}, "d_band_centre_of_the_bonded_atoms_when_clean_eV": -1.33, "largest_move_of_a_slab_atom_Å": 0.19, "wavenumbers_cm-1": "758i 89 106 132 160 209 229 248 286 344 428 456 577 627 635 756 769 789 796 817 861 877 902 947 996 1025 1040 1097 1117 1185 1247 1297 1309 1360 1393 1431 1539 1899 2979 3026 3069 3097 3109 3113 3125", "structure_Å": "C1 0.00 0.00 2.42; H2 1.10 -0.69 1.35; H3 0.74 -0.52 3.04; H4 -0.97 -0.49 2.52; C5 0.03 1.44 2.57; H6 1.01 1.91 2.71; C7 -1.06 2.28 2.48; C8 -1.01 3.74 2.39; H9 -0.15 4.33 2.68; C10 -2.32 4.23 2.21; H11 -2.65 5.22 2.52; C12 -3.24 3.07 2.15; H13 -4.28 3.14 2.46; C14 -2.46 1.89 2.26; H15 -2.86 0.93 2.59; Ru(s) 0.23 -0.23 0.03; Ru(s) -1.47 4.50 0.03; Ru(s) -3.12 2.16 0.02"}}, "notes": ["No barrier was sought between the gas and its adsorbed state."], "run_times": ["a search for a fragment's poses with the learned potential PET-MAD (79 atoms): 548 s on 16 vCPUs (AMD EPYC).", "a search for a step's saddles with the learned potential PET-MAD (79 atoms): 1,149 s on 16 vCPUs (Intel Xeon).", "rev-vdW-DF2 search for a saddle and its ends in our DFT code, with the learned potential PET-MAD choosing the steps (79 atoms): 438 s on 16 vCPUs (AMD EPYC).", "rev-vdW-DF2 relaxation of a slab in our DFT code (64 atoms): 22 s on 16 vCPUs (AMD EPYC).", "rev-vdW-DF2 single point on a slab in our DFT code, with a search for lower electronic states, 3 runs (64 to 79 atoms): 13 to 159 s each on 16 vCPUs (AMD EPYC).", "r²SCAN+rVV10 single point on a slab in our DFT code, with a search for lower electronic states, 2 runs (64 to 79 atoms): 57 to 165 s each on 16 vCPUs (AMD EPYC, Intel Xeon).", "optB88-vdW single point on a slab in our DFT code, with a search for lower electronic states, 2 runs (64 to 79 atoms): 25 to 42 s each on 16 vCPUs (AMD EPYC, Intel Xeon).", "RPBE single point on a slab in our DFT code, with a search for lower electronic states, 2 runs (64 to 79 atoms): 15 to 34 s each on 16 vCPUs (AMD EPYC, Intel Xeon).", "searches for saddles and their ends with a learned potential, and not DFT (79 atoms): 14 s on one shared H100.", "rev-vdW-DF2 force constants of an adsorbate by finite differences in our DFT code, 3 runs (79 atoms): 240 to 1,027 s each on 16 vCPUs (AMD EPYC, Intel Xeon)."]}